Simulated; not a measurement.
{"formula": "ZrNbNi6", "space_group": "P-6m2", "property": "Bader charges", "method": {"name": "r²SCAN, with Bader's analysis of the density", "program": "our DFT code", "known_error": "In our tests on over 100 crystals, our DFT code's and VASP's mean charges of an element differed by 0.01 e in the median, and by about 0.3 e at most, in perchlorates, where our DFT code's match a calculation with all the electrons."}, "notes": ["A Bader charge is not an oxidation state: in a salt it's usually smaller, and in an alloy it also counts how the atoms share the space.", "Our own script averages the atoms' charges, and gives any maximum of the density on a bond between two like atoms of a non-metal or metalloid to those atoms.", "Electrons between the atoms, as in an electride, count as an atom's unless the density has a maximum there."], "values": {"mean_charges_e": {"Zr": 1.61, "Nb": 1.28, "Ni": -0.48}, "mean_basin_volumes_Å3": {"Zr": 11.9, "Nb": 12.7, "Ni": 12.4}}, "structure": {"cell": {"a": 5.17, "c": 4.285}, "sites": [["Zr", "1a", 0, 0, 0], ["Nb", "1d", "1/3", "2/3", 0.5], ["Ni", "3j", 0.5048, 0.4952, 0], ["Ni", "3k", 0.8237, 0.1763, 0.5]], "relaxed_in": "r²SCAN", "starting_structure": "a calculated one from the Alexandria database"}, "ground_state": {"method": "r²SCAN", "program": "our DFT code", "energy_above_hull_meV_per_atom": 13, "magnetic_order": "none"}, "run_times": {"this_property": ["Our DFT code, r²SCAN single point with Bader charges (8 atoms, 1,200 k-points): 39 s on 4 vCPUs (AMD EPYC)."]}}